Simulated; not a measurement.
{"formula": "NbVNi2", "space_group": "P4/mmm", "property": "magnetic ground state among collinear orders", "method": {"name": "r²SCAN", "program": "dft", "known_error": "On metals of V to Ni other than oxides and halides in our tests, it told rightly whether a magnet has a net moment or is an antiferromagnet in 82 of 96, made strong magnets' net moments 14% too large on average, and gave moments to 13 of 22 that have no magnetic order. Its competing phases and elements may have used any of our builds. Put on one zero, their energies agreed within 0.13 meV per atom in nine of ten, but about one magnetic run in fifty ended in another state."}, "notes": ["The moments are spins alone, and a site's is that within a sphere whose radius is about 0.4 of its atom's shortest bond.", "Plain r²SCAN's moments in the antiferromagnetic metals that we tested were about right where the measured ones are large, but 1 to 2 μB too high where those are about 2 μB or less. Plain r²SCAN also gives moments, small or large, to many metals that have no magnetic order."], "caution": "Some of these results are doubtful; see the notes after them.", "values": {"magnetic_order": "antiferromagnetic", "kind_of_order_is_decided_in_this_method": true, "net_moment_μB_per_formula_unit": 0.0, "site_moments_μB": {"V": [0.72, -0.72]}, "list_of_orders": [{"order": "the ground state's order (spins opposed in all of the V–V pairs at 2.62 Å and none at 7.48 Å)", "energy_meV_per_magnetic_atom": -15.0}, {"order": "spins opposed in all of the V–V pairs at 2.62 Å and all at 7.48 Å", "energy_meV_per_magnetic_atom": -11.4}, {"order": "no moments", "energy_meV_per_magnetic_atom": 0}]}, "structure": {"cell": {"a": 2.633, "c": 7.452}, "sites": [["Nb", "1a", 0, 0, 0], ["V", "1b", 0, 0, 0.5], ["Ni", "2h", 0.5, 0.5, 0.2656]], "relaxed_in": "r²SCAN", "starting_structure": "a calculated one from the Alexandria database"}, "ground_state": {"method": "r²SCAN", "program": "dft", "energy_above_hull_meV_per_atom": 105}, "notes_on_the_results": {"notes": ["By their coarse meshes of k-points, the list's energies can be several meV off.", "Spins are opposed in all of the V–V pairs at 2.63 Å and in none at 3.72 Å. The spins form alternating (110) layers, 1.9 Å apart.", "This is the lowest state found from 12 collinear starts. The list's distances and energies, per V, are from rougher runs with fewer k-points, on the structure relaxed from parallel spins. With the two compared states relaxed and with the full k-points, this state lies 17.1 meV per V below the state without moments."]}}